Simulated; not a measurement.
{"formula": "CoB4O7", "space_group": "Cmcm", "property": "refractive index and optical absorption", "method": {"name": "r²SCAN+U by independent particles, moved to HSE06's gap, without excitons, local fields, phonons or spin–orbit coupling", "program": "dft", "known_error": "We have no test on magnets, and in our tests on 54 other crystals with direct gaps over 1.2 eV, it missed the refractive index measured below the gap by 3% on average."}, "notes": ["In a magnet one shift for all transitions is crude, and those within an ion's own shell, which colour many such crystals, are missing.", "The onsets share the error of HSE06's gap. In our tests on 44 magnetic insulators of 3d metals, HSE06 missed the measured gap, mostly an edge of absorption, by 0.7 eV on average, and was usually too wide.", "The remaining notes are on the crystal's structure and ground state.", "A real form can lie above another if it is made at high pressure or temperature. DFT can also misrank two forms, as r²SCAN puts rutile above anatase, and hcp Co above bcc.", "In our tests on oxides, the gap in r²SCAN with a U missed measured ones by 0.5 eV on average, and was about as often too wide as too narrow.", "r²SCAN+U can choose the wrong magnetic order, or give one to a crystal that really has none."], "caution": "Some of these results are doubtful; see the notes after them.", "structure": {"cell": {"a": 10.859, "b": 6.474, "c": 5.174}, "sites": [["Co", "4c", 0, 0.2421, 0.25], ["B", "8e", 0.2966, 0, 0], ["B", "8g", 0.1172, 0.808, 0.25], ["O", "4c", 0, 0.9209, 0.25], ["O", "8g", 0.22, 0.9756, 0.25], ["O", "16h", 0.1287, 0.3171, 0.5225]], "relaxed_in": "r²SCAN+U (U = 2.3 eV on Co)", "starting_structure": "a calculated one from the Materials Project"}, "values": {"refractive_index_at_long_wavelengths": 1.75, "electronic_permittivity": 3.05, "refractive_index_at_589_nm": 1.76, "refractive_index_at_589_nm_by_polarisation": {"along a": 1.75, "along b": 1.75, "along c": 1.78}, "birefringence_at_long_wavelengths": 0.024, "birefringence_at_589_nm": 0.026, "abbe_number": 82, "onset_of_direct_absorption_at_1_per_μm_eV": 5.31, "onset_above_band_gap_eV": 0.19, "onset_of_direct_absorption_at_10_per_μm_eV": 6.32, "direct_absorption_at_589_nm_per_μm": 0, "efficiency_of_an_ideal_solar_cell_0.5_μm_thick_by_direct_absorption_percent": 0.0}, "ground_state": {"method": "r²SCAN+U", "program": "dft", "energy_above_hull_meV_per_atom": 24, "magnetic_order": "antiferromagnetic"}, "notes_on_the_results": {"notes": ["Every transition is moved up by 1.11 eV, which makes the least direct gap 5.14 eV, as in HSE06. The band gap in HSE06 is 5.12 eV, and without phonons nothing is absorbed between the two.", "The transition across r²SCAN+U's least direct gap is forbidden or nearly so: its Kane energy 2|p|²/m is under 0.01 eV. No transition at that point up to 3.0 eV higher has a mean Kane energy of 1 eV.", "Some polarisation reaches 1 per μm at 5.28 eV, and at 5.99 eV all of them do, a spread of 0.71 eV. By axis, it is first reached at 5.42 eV along a, 5.30 eV along b and 5.29 eV along c. In between, the strongest absorption falls back to 1.0 per μm, at 5.40 eV.", "Up to 12 eV, the mean ε₂, smoothed, has peaks of 0.57 at 6.4 eV, 0.51 at 7.2 eV and 1.6 at 10.0 eV.", "The order of its spins splits polarisations that the given structure makes alike, so the spread of the onsets is unsure, and the birefringence may owe something to that order.", "The remaining notes are on the crystal's structure and ground state.", "The crystal lies 24 meV per atom above another structure of this formula, one from the Materials Project in space group Pbca."]}, "run_times": {"this_property": ["HSE06 single point with band energies (48 atoms, 18 k-points, bands at 4 k-points, spin-polarised): 7.7 min on 16 vCPUs (AMD EPYC).", "r²SCAN+U single point with independent-particle optics, 2 runs (48 atoms, 144 k-points, spin-polarised): 82 s (1 k-point for the optics, 87 empty bands) and 89 min (120 empty bands) on 16 vCPUs (AMD EPYC).", "Together these used 26 vCPU-hours."]}}